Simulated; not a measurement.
{"formula": "Ca3Sn5", "space_group": "Cmcm", "property": "optical response and colour of a metal", "method": {"name": "r²SCAN", "program": "dft", "known_error": "In our tests on 21 metals, its reflectance near 633 nm missed the measured one by 4 percentage points in the median, but by 19 to 28 in copper, TiN and AuAl₂, and in an earlier test by 38 in VN."}, "notes": ["The spectrum is that of independent particles, without local fields or spin–orbit coupling. The free electrons' damping isn't calculated, but taken as 0.1 eV. The transitions between bands are smeared by 0.1 eV, and their lifetimes, which would smooth peaks and dips, are left out.", "A reflectance is a flat surface's at normal incidence, and the colour is that of its mirror reflection in daylight. They and ε are means over polarisations. The film is free-standing and has that mean ε, and the sunlight is AM1.5G. The sphere is far smaller than the wavelength, and a value for a range is a mean over photon energy.", "The lowest plasmon is taken as the first energy at which ε₁ rises through zero with an ε₂ under 2, or under 5 if that zero is sharp. The strongest peak of energy loss can lie far higher. Over 8 eV ε₁ often grazes zero, so the plasmon can be many eV wide, and another zero could have counted. Its energy hasn't been tested against measurement."], "structure": {"cell": {"a": 10.346, "b": 8.316, "c": 10.529}, "sites": [["Ca", "4c", 0, 0.1408, 0.25], ["Ca", "8e", 0.2976, 0, 0], ["Sn", "4c", 0, 0.5327, 0.25], ["Sn", "8f", 0, 0.1892, 0.5482], ["Sn", "8g", 0.2071, 0.7897, 0.25]], "relaxed_in": "r²SCAN", "starting_structure": "a calculated one from the Alexandria database"}, "values": {"unscreened_plasma_energy_of_free_electrons_eV": 3.2, "least_unscreened_plasma_energy_over_polarisations_eV": 2.79, "polarisation_of_plasmon_and_onset": "along c", "lowest_plasmon_eV": 12.73, "interband_onset_eV": null, "reflectance_percent": {"450 nm": 59, "550 nm": 64, "633 nm": 62, "650 nm": 62}, "permittivity_at_633_nm": {"ε1": -3.5, "ε2": 29}, "interband_ε2": {"0.5 eV": 43, "0.75 eV": 45, "1 eV": 33, "1.25 eV": 32, "1.5 eV": 32, "2 eV": 29, "3 eV": 12, "5 eV": 6.1}, "plasmonic_quality_−ε1/ε2_at_633_nm": 0.12, "colour_CIELAB": {"L*": 84, "a*": -2, "b*": 4, "C*": 4}, "sunlight_absorbed_by_an_opaque_piece_percent": 39, "daylight_through_a_10_nm_film_percent": 17, "width_of_hyperbolic_range_eV": 0.0, "absorption_of_a_small_sphere_in_water_um2_per_um3": {"400 to 700 nm": 15, "700 to 1350 nm": 4.0}, "mean_interband_ε2_from_800_to_2500_nm": 37}, "ground_state": {"method": "r²SCAN", "program": "dft", "energy_above_hull_meV_per_atom": 47, "magnetic_order": "none"}, "notes_on_the_results": {"notes": ["The free electrons' plasma energy is 3.20 eV (2.8 along a, 3.3 along b and 3.5 along c). The plasmon is given for light polarised along c, where the crystal conducts best. That polarisation's ε₁ first rises through zero at 0.55 eV, but with an ε₂ of 49 that is too damped to count as a plasmon. The lowest zero that is sharp, or has little loss, is the plasmon at 12.73 eV.", "For light polarised along c, the ε₂ of the transitions between bands is already over 1 at 0.3 eV, the lowest energy that is looked at, so no onset is given. A clear window, in which it stays under 1 just above the plasmon, is looked for only where the plasmon lies under 5 eV.", "At 633 nm, depending on the polarisation, it reflects 63% along a, 62% along b and 60% along c, a contrast of 3 points.", "The absorption of a small sphere of it in water has no strong, clear peak between 0.5 and 5 eV, but rises to 87 μm² per μm³ by 5 eV. The sphere's plasmon needs ε₁ near −3.5 and a small ε₂.", "From 0.72 eV to 1.94 eV, ε₁ is negative for one polarisation and positive for another, and that is the widest of several such stretches. But to count as hyperbolic it has to be larger in size than ε₂ in both, and no such range is 0.05 eV wide. Within that stretch it comes nearest at 1.75 eV, where ε is −6.3 + 34i along a, 6.6 + 37i along b and −2.3 + 26i along c."]}, "run_times": {"this_property": ["r²SCAN single point with independent-particle optics (16 atoms, 144 k-points, 72-point k-mesh for the optics, 255 bands, k·p interpolation between the k-points): 72 s on 16 vCPUs (AMD EPYC)."]}}